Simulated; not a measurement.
{"property": "core-level binding energies and their shifts (XPS)", "surface": "TiN(111), with a full layer of O in the places of the next N, and H on one O in three", "species": "H2O2 (hydrogen peroxide), after a reaction on the surface. It is split into 2 × OH (bonded to the surface's Ti). Within the adsorbate 1 O–O bond opened. Within the slab 3 Ti–N bonds opened.", "structure_from": "r²SCAN+rVV10 in our DFT code relaxed it, after a search with a learned potential. That search was for the whole adsorbate and met this product on the way, so other products may lie lower, and the barrier to it wasn't calculated. In that functional it lies at -5.00 eV from the clean slab and the free adsorbate.", "series": ["Core levels of the products of the adsorption of oxidants on TiN(111), with a full layer of O in the places of the next N, and H on one O in three, changing the oxidant", "Core levels of the products of the adsorption of H2O2 on the metals, nitrides and oxides that meet in selective deposition, changing the surface", "Core levels of the products of the adsorption of H2O2 on TiN(111), changing how the surface is ended"], "slab": "The slab was cut from the bulk crystal, with 7 atomic layers, of which 4 are Ti. The lowest 3 are held at the bulk's places. A held layer of O covers its back. Here its cell has 48 Ti, 36 N, 26 O and 6 H in all, on 0.93 nm², which makes 1.08 of the added species per nm². The full, ordered layer is an idealised ending.", "definition": "A binding energy is the energy that takes one electron out of that atom's core shell, with the other electrons relaxed and the nuclei held, as in the main line of an X-ray photoelectron spectrum (XPS). It counts from the Fermi level. For a shift from a gas, the clean face's work function is added. A shift is this line less the other, so that a positive one is a higher binding energy. Its initial-state part is the change in the depth of the shell's Kohn–Sham level without a hole, and its final-state part is the rest, which is negative where the hole is better screened. Satellites, multiplets and vibrations are left out.", "method": "Plane-wave PAW DFT in VASP 6.6.1, in r²SCAN, RPBE and PBEsol, all on that one structure, with a cutoff of 450 eV, real-space projectors, Gaussian smearing of 0.15 eV, a shifted 3×3 mesh, and the Coulomb kernel cut off across the vacuum. The PAW files are Ti_sv, N_GW, O and H. Each energy is the difference of two self-consistent total energies, with and without the hole (ΔSCF). The hole is spherical and has no spin, and the rest of the core is frozen. The runs have no spin. The electron goes to the Fermi level. Our own classical correction, for a charge and its mirror image with the calculated dipole, takes out the repulsion of the hole's periodic images. Charges are Bader's, from critic2, and count the hole's own. They're only a rough guide to a shift, since a hole makes its atom's basin swell, and the border between two atoms of one element moves easily. So a species' gain of Bader electrons overstates what the hole draws from the slab, most of all where its atom is bonded to the surface. A bond here is a distance within about 0.4 Å of the sum of two covalent radii.", "scale": "The calculation gives only differences, so each functional is made to match one measured line of each element, which no shift depends on: O 1s at 539.9 eV in H2O gas (as given by Ozaki et al., 2016); Ti 2p3/2 at 453.8 eV from the Fermi level in titanium (as given by the X-Ray Data Booklet); N 1s at 405.52 eV in NH3 gas (as given by Jana and Herbert, 2023).", "known_errors": "Our lab check was on faces of metals, clean and with atoms or small molecules. r²SCAN missed 19 measured shifts of the substrate's own top atoms by 0.07 eV on average, or 20% of their mean size (RPBE by 0.06 eV and PBEsol by 0.06 eV), and by 0.1 at most, and had the right sign in 15 of the 15 of 0.2 eV or more. It missed 34 binding energies by 0.20 eV on average, or 0.05% (RPBE by 0.26 eV and PBEsol by 0.27 eV), and by 0.7 at most. In a change of those from one species or surface to another it missed by 0.29 eV, or 23% of the changes' mean size. That met our own marks. It had no case like this one, with such a species on this sort of substrate, so these values' errors may be larger. The scale of Ti is set in a metallic crystal, and carries over to other materials less well. On such scales r²SCAN's binding energies of gases were off from measurements by -0.1 to +0.1 eV for Sn, -1.2 to -0.3 eV for Ti, -1.1 to -0.3 eV for Cr, +0.3 to +0.4 eV for Fe and +0.2 to +0.9 eV for Co (at most 0.3%), and no other element was tested. A distance between such a line and another element's has that error too, and shifts between like compounds should be surer. On the molecules by which we chose the PAW files, r²SCAN's shifts differed on average from those of all-electron PySCF, whose whole core relaxes, by 0.03 eV for O (2%; 8 molecules; 0.05 eV in the final-state part alone), 0.09 eV for Ti (3%; 3 molecules; 0.10 eV in the final-state part alone) and 0.04 eV for N (1%; 8 molecules; 0.02 eV in the final-state part alone). In tests on Al, Cu or Ru, a line moved by 0.02 eV on average and 0.07 at most with the holes twice as far apart, at the same coverage (6 holes, in PBEsol); by 0.01 eV on average and 0.02 at most with a finer k-mesh (6 holes, in PBEsol); by 0.04 eV on average and 0.14 at most with a cutoff of 600 eV and exact projectors (6 holes, in r²SCAN). At the top of a tall species the holes' distance moved one by 0.11 eV. No thicker slab of a metal was tested. No shift of a surface species from a free molecule was checked against measurements, and such a one also has the error of the face's vacuum level. The lines are for this coverage, and include the field of the species in the other cells. In three PBEsol tests outside metals, a quarter of the coverage moved a line by 0.14 to 0.37 eV, or 14 to 27% of the species' change to the vacuum level. A line also depends on its structure: bonds 0.02 Å shorter moved one molecule's Hf 4f by 0.22 eV.", "substrate": {"about": "Its own lines are of a hole in a supercell of 128 atoms of the bulk crystal, at the slab's calculated lattice. The scales' crystals have lattices of their own, so even a pure metal's line can differ a little from the one that sets its scale.", "binding_energy_eV": {"Ti 2p3/2": {"r²SCAN": 454.73, "RPBE": 454.75, "PBEsol": 454.76}, "N 1s": {"r²SCAN": 397.22, "RPBE": 397.22, "PBEsol": 397.43}}, "clean_face's_work_function_eV": {"r²SCAN": 3.48, "RPBE": 3.35, "PBEsol": 3.56}, "work_function_with_the_species_in_r²SCAN_eV": 3.43}, "lines": [{"line": "O 1s", "atom": "O1", "which_is": "O in OH, bonded to H, and to Ti of the surface", "atoms_like_it_with_itself": 2, "bond_lengths_ang": {"H": [0.96], "surface Ti": [1.87]}, "height_over_the_clean_face's_outermost_heavy_atom_ang": 2.4, "binding_energy_eV": {"r²SCAN": 531.82, "RPBE": 531.65, "PBEsol": 531.74}, "shifts": [{"from": "free H2O2's O bonded to H and O", "eV": {"r²SCAN": -5.57, "RPBE": -5.85, "PBEsol": -5.68}, "initial-state_part_in_r²SCAN_eV": -2.23, "final-state_part_in_r²SCAN_eV": -3.34}], "in_r²SCAN": {"bader_charge_without_and_with_the_hole_e": [-1.24, -0.81], "species'_gain_of_bader_electrons_with_the_hole": 0.54, "range_of_the_like_atoms'_initial-state_shifts_from_this_one_eV": [0.0, 0.28], "correction_for_the_hole's_images_already_included_eV": -0.06}}, {"line": "Ti 2p3/2", "atom": "Ti2", "which_is": "surface Ti bonded to 3 O, and to 2 O of the species", "atoms_like_it_with_itself": 1, "bond_lengths_ang": {"O": [1.84, 1.85, 2.27], "species O": [1.87, 1.89]}, "height_over_the_clean_face's_outermost_heavy_atom_ang": 0.9, "binding_energy_eV": {"r²SCAN": 456.24, "RPBE": 456.1, "PBEsol": 456.06}, "shifts": [{"from": "the substrate's own line", "eV": {"r²SCAN": 1.51, "RPBE": 1.34, "PBEsol": 1.3}, "initial-state_part_in_r²SCAN_eV": 1.49, "final-state_part_in_r²SCAN_eV": 0.02}], "in_r²SCAN": {"bader_charge_without_and_with_the_hole_e": [2.27, 1.91], "correction_for_the_hole's_images_already_included_eV": 0.0}}], "agreement_of_the_functionals": {"shifts_whose_sign_they_agree_on": 2, "shifts_whose_sign_they_disagree_on": 0, "their_mean_span": "0.24 eV, or 7% of the shifts' mean size"}, "clean_face's_top_atoms'_binding_energies_in_r²SCAN_eV": ["O bonded to H and 3 Ti, 0.0 Å deep: 532.67", "Ti bonded to 3 O and 3 N, 1.1 Å deep: 455.04", "O bonded to 3 Ti, 0.1 Å deep: 530.14", "Ti bonded to 6 N, 3.6 Å deep: 454.60"], "structure": {"about": "In Å, with z along the outward normal. The atoms with lines are numbered, and the rest of the species and the slab's nearest atoms follow.", "cell_ang": [[10.347, 0.0, 0.0], [-5.174, 8.961, 0.0], [0.0, 0.0, 23.0]], "atoms": ["O1 0.00 0.00 0.00", "Ti2 0.62 -1.00 -1.45", "O 1.40 -2.31 -0.33", "H 0.35 -0.17 0.88", "H 0.86 -2.76 0.33", "H 2.02 -3.42 -1.47", "O 2.16 -0.66 -2.38", "O -0.46 -2.17 -2.39", "H -0.65 1.18 -1.46", "O -0.44 0.80 -2.33", "O 2.15 -3.67 -2.42", "Ti 0.38 -3.62 -3.57", "Ti 2.99 -2.11 -3.57", "N 1.31 -2.22 -4.75", "Ti 2.90 0.80 -3.56"]}, "run_times": ["the ground state of a slab in VASP, in PBEsol and then RPBE and then r²SCAN (116 atoms): 2,381 s on 16 vCPUs (AMD EPYC).", "a core hole of a slab in VASP, in PBEsol and then RPBE and then r²SCAN, 2 runs (116 atoms): 3,872 to 3,897 s each on 16 vCPUs (AMD EPYC, Intel Xeon)."]}